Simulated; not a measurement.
{"formula": "BaZr0.095Ti0.905O3", "space_group": "Pm-3m", "property": "random alloy", "of": {"alloy": "BaZr1-xTixO3", "x": 0.905}, "method": {"name": "r²SCAN on a special quasirandom cell of 105 atoms, at 0 K and without the entropy of mixing; the gap is HSE06's without spin–orbit coupling, self-consistent on one k-point, plus what a dense mesh adds in the end members, and with degenerate band edges averaged", "program": "The DFT code, and icet 4.0 for the arrangement", "known_error": "We have no test on such alloys, and in our tests on seven alloys with a gap and no moments, whose interaction parameters were between 0 and 0.25 eV, those lay 0.03 eV from measured or fitted values on average, usually above."}, "notes": ["In our tests two codes' mixing energies differed by up to 1.3 meV per atom, which here would be 0.08 eV in the interaction parameter.", "The cell holds only 2 Zr atoms, so it is a rough stand-in for a random alloy.", "The distances are means over each shared site's 6 nearest atoms in the structure that is given, and leave out any bond that the cell has formed since."], "caution": "Some of these results are doubtful; see the notes after them.", "values": {"band_gap_eV": null, "end_members_gaps_in_this_structure_eV": {"BaZrO3": 4.69, "BaTiO3": 3.22}, "mixing_energy_meV_per_atom": -6.3, "interaction_parameter_eV_per_shared_site": -0.368, "formation_energy_eV_per_atom": -3.425, "density_g_per_cm3": 5.97, "volume_Å3_per_atom": 13.19, "volume_above_vegards_law_percent": 2.0, "mean_lengths_of_the_given_structures_bonds_Å": {"Zr–O": 2.1, "Ti–O": 2.02}}, "structure": {"cell": {"a": 4.04}, "sites": [["Ba", "1a", 0, 0, 0], [{"Zr": 0.095, "Ti": 0.905}, "1b", 0.5, 0.5, 0.5], ["O", "3c", 0, 0.5, 0.5]], "relaxed_in": "r²SCAN", "starting_structure": "one between the relaxed BaZrO3 and BaTiO3, both begun in the structure of BaZrO3, which is a measured one from the Crystallography Open Database"}, "ground_state": {"method": "r²SCAN", "program": "dft", "energy_above_hull_meV_per_atom": 1}, "notes_on_the_results": {"notes": ["The cell didn't keep the structure that is given, since the atoms of one kind of site moved 0.13 Å together, so its values are those of a distorted form.", "Its gap in HSE06 has no value. Taken as they stand, this cell's levels give 4.03 eV, but that is 0.7 eV above the line between the end members' gaps, which may come from a distortion that they weren't free to make, or from so small a cell's lack of the clusters that would narrow it.", "By a learned potential, BaTiO3 would distort in this structure and gain 8 meV per atom. Its energy and volume leave that out, while the alloy's cell was free to distort, so the mixing energy may be too low, and the departure from Vegard's law may be the distortion's.", "Among measured and predicted phases the hull is of BaTiO3 (R3m) and BaZrO3 (Pm-3m), and lies 7 meV per atom below the end members in this structure, from which the mixing energy is taken.", "The structure is the supercell's average, in BaZrO3's symmetry, and the atoms lie up to 0.16 Å from its sites. A learned potential took the relaxation's first steps, and DFT finished it.", "The formation energy is relative to bcc Ba, ω-Ti (lower in r²SCAN than its usual form), ω-Zr (lower in r²SCAN than its usual form) and O₂ molecules."]}, "run_times": {"this_property": ["r²SCAN single point, 6 runs (5 atoms): from 3 s (500 k-points) to 8 s (168 k-points) on 4 vCPUs (AMD EPYC), summing to 35 s.", "r²SCAN relaxation, 2 runs (5 atoms, 128 k-points, 4 steps): 3 to 7 s each on 4 vCPUs (AMD EPYC).", "r²SCAN relaxation (105 atoms, 2×2×2 k-mesh, 7 steps): 2.2 min on 16 vCPUs (AMD EPYC).", "r²SCAN single point with band energies, 6 runs (5 atoms): from 2 s (128 k-points, bands at 4 k-points) to 9 s (128 k-points, bands at 49 k-points) on 4 vCPUs, summing to 35 s.", "r²SCAN single point with band energies (105 atoms, 1 k-point, bands at 2 k-points): 20 s on 16 vCPUs (AMD EPYC).", "The learned potential PET-MAD, first guess at the structure, which DFT may not use (5 atoms): 8 s on 4 vCPUs (AMD EPYC).", "The learned potential PET-MAD, relaxations of the shaken end members, with the choice of their supercell (105 atoms): 6.5 min on 4 vCPUs (AMD EPYC).", "HSE06 single point with band energies, 4 runs (5 atoms, bands at 2 k-points): from 7 s (5×5×5 k-mesh) to 12 s (21 k-points) on 16 vCPUs (AMD EPYC), summing to 35 s.", "icet and the learned potential PET-MAD, search for a special quasirandom structure, and its relaxation to start DFT from (105 atoms): 79 s on 4 vCPUs (AMD EPYC).", "r²SCAN+SOC single point with band energies, 2 runs (5 atoms, 21 k-points, bands at 2 k-points): 6 to 9 s each on 4 vCPUs (AMD EPYC).", "HSE06 single point with unfolded bands (105 atoms, 1 k-point, bands at 2 k-points): 20 min on 16 vCPUs (AMD EPYC).", "Together these used 6.7 vCPU-hours.", "Its runs, timed or not, include those on its pure end members."]}}